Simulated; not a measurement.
{"formula": "NaBaBi", "space_group": "P-62m", "property": "orbital make-up of the electronic states", "method": {"name": "r²SCAN+rVV10, with Löwdin's projections of the states", "program": "our DFT code", "known_error": "In our tests on 61 crystals, our DFT code and VASP agreed within 0.05 eV on a centre and 1 point on a share nine times in ten, but another choice of orbitals often changes a share by 10 to 60% of itself, and typically moves a centre by 0.1 eV, or by 0.3 for an early metal's d and 0.7 for a metal's p."}, "notes": ["Our DFT code projects the states on free atoms' orbitals, made orthogonal by Löwdin's method, and our own script averages over energy, so counts and shares are approximate.", "A shell's centre is the mean energy of the middle 80% of its filled states, over all its element's atoms, and its marks are the means around their 10% and 90% points. Its count includes its share of the bonds, so a formally empty shell has one too.", "Energies are from the valence-band top, and states are counted down to −17 eV. A shell may have gaps between its marks, so its centre is a mean and needn't be a level. Weight in a distant band can pull a mark far out, and the centre too.", "The shares of the highest filled and the lowest empty state are means over any states that are degenerate with them. Those within 0.3 eV can differ, since a flatter band nearby can outweigh that state.", "The rest of the states lies in shells that aren't named, such as most elements' outer s, or in no orbital, as between the atoms. At the lowest empty state it is so large that the named shells are a poor description. Most metals' empty p shells aren't projected on, so their neighbours' counts and shares take in part of that weight.", "The empty d shell of Ba is projected on for the shares, and not for the counts.", "The d shell of Ba is wide enough to take in part of the neighbours' states, so its weight in the filled states can be too high.", "These states are calculated without spin–orbit coupling, which would split Ba 5p and Bi 6p, and could mix or swap the make-up of the band edges.", "The remaining notes are on the crystal's structure and ground state.", "The ground state's two gaps alone don't show whether spin–orbit coupling has inverted the bands.", "Without spin–orbit coupling, the gap in r²SCAN+rVV10 of a compound of Pb, Bi or Po can be far wider than the real one, as it is in PbTe and Bi₂Te₃.", "With spin–orbit coupling a gap in r²SCAN+rVV10 is usually too narrow, unless the bands are inverted, so it needn't be nearer the real one than the gap without."], "structure": {"cell": {"a": 8.6, "c": 5.125}, "sites": [["Na", "3f", 0.2404, 0, 0], ["Ba", "3g", 0.5811, 0, 0.5], ["Bi", "1b", 0, 0, 0.5], ["Bi", "2c", "1/3", "2/3", 0]], "relaxed_in": "r²SCAN+rVV10", "starting_structure": "a measured one from the Crystallography Open Database"}, "values": {"filled_shells": {"Ba 5p": {"electrons_per_atom": 6.0, "centre_eV": -13.68, "lower_mark_eV": -13.8, "upper_mark_eV": -13.5}, "Bi 6s": {"electrons_per_atom": 1.8, "centre_eV": -9.61, "lower_mark_eV": -9.8, "upper_mark_eV": -9.4}, "Bi 6p": {"electrons_per_atom": 4.9, "centre_eV": -1.07, "lower_mark_eV": -2.0, "upper_mark_eV": -0.5}}, "shares_within_0.3_eV_of_the_valence_band_top_percent": {"Bi 6p": 80, "Ba 5d": 16, "the rest": 4}, "shares_within_0.3_eV_of_the_conduction_band_bottom_percent": {"Ba 5d": 62, "Bi 6s": 9, "Bi 6p": 4, "the rest": 25}, "shares_of_the_highest_filled_state_percent": {"Bi 6p": 87, "Ba 5d": 9, "the rest": 4}, "shares_of_the_lowest_empty_state_percent": {"Bi 6s": 26, "Ba 5d": 14, "the rest": 60}}, "ground_state": {"method": "r²SCAN+rVV10", "program": "our DFT code", "energy_above_hull_meV_per_atom": 0, "magnetic_order": "none"}, "notes_on_the_results": {"notes": ["The highest energy at which Ba 5p holds most of the states is −13.48 eV, and the next band begins 3.50 eV above that."]}, "run_times": {"this_property": ["Our DFT code, r²SCAN+rVV10 single point with density of states, 2 runs (9 atoms, 96 k-points, 704-point k-mesh for the density of states): 25 to 27 s each on 16 vCPUs (AMD EPYC).", "Of these, the runs added for the analysis of the shells (methods run: r²SCAN+rVV10) used 7.2 vCPU-minutes.", "Of these, the runs added for the analysis of the band edges (methods run: r²SCAN+rVV10) used 6.7 vCPU-minutes.", "A calculation may also rest on runs that weren't added for it."]}}